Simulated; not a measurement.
{"formula": "CsTlMo2O8", "space_group": "P-3m1", "property": "relaxed structure and formation energy", "method": {"name": "r²SCAN", "program": "our DFT code", "known_error": "On oxides and halides in our tests, it missed measured formation enthalpies by 0.07 eV per atom and volumes by 1% on average. Its competing phases and elements may have used any of our builds. Put on one zero, their energies agreed within 0.13 meV per atom in nine of ten, but about one magnetic run in fifty ended in another state."}, "notes": ["A learned potential took the relaxation's first steps, and DFT finished it. No distortion of lower symmetry was looked for, except any that an order of spins or orbitals brings, so the crystal may be unstable against one.", "The values with spin–orbit coupling rest on a further run, with no atom moved. All the others leave it out. In our tests on six compounds, our DFT code and VASP differed by 0.01 eV per atom on average in the coupling's effect on the formation energy.", "The hull is built from a list of measured and predicted phases of these elements, in the same method. Most of those were relaxed by a learned potential and then loosely by DFT, which in a few left the potential's cell as it was.", "In our tests the cohesive energies of 22 transition metals missed by 0.4 eV per atom on average, and a compound carries its elements' errors in proportion.", "Without spin–orbit coupling, which lowers free atoms of Tl, Pb, Bi and Po, the cohesive energy is too high.", "A label such as O1 counts that element's sites, in the structure's order.", "The formation energy is relative to bcc Cs, hcp Tl, bcc Mo and O₂ molecules.", "In a wide-gap oxide of Ti, V, Nb, Ta, Mo or W, the gap in r²SCAN is typically 0 to 15% below the measured edge of absorption, by our tests."], "values": {"formation_energy_eV_per_atom": -1.894, "energy_above_hull_meV_per_atom": 10, "cohesive_energy_eV_per_atom": 4.96, "band_gap_eV": 3.68, "gap_is_direct": true, "least_direct_gap_eV": 3.68, "density_g_per_cm3": 4.34, "volume_Å3_per_atom": 20.94, "magnetic_order": "none", "formation_energy_with_spin_orbit_eV_per_atom": -1.884, "band_gap_with_spin_orbit_eV": 3.69, "least_direct_gap_with_spin_orbit_eV": 3.69, "dimensions_of_bonding": 3, "is_polar": false, "nearest_neighbours_Å": {"Mo–O": 1.72, "Tl–O": 2.21, "Cs–O": 3.24}, "neighbours": {"Cs": "12 O (6 at 3.24 and 6 at 3.47 Å)", "Tl": "6 O at 2.21 Å [TlO₆ octahedron, angles 86 to 94°]", "Mo": "4 O (1 at 1.72 and 3 at 1.78 Å) [MoO₄ tetrahedron]", "O1": "1 Mo at 1.72 Å and 3 Cs at 3.47 Å", "O2": "1 Mo at 1.78 Å, 1 Tl at 2.21 Å (Mo–O–Tl 160°) and 1 Cs at 3.24 Å"}, "shortest_distances_of_other_pairs_Å": {"Tl–Mo": 3.93}, "lowest_mixture_of_other_formulas": [{"formula": "Cs2Mo3O10", "space_group": "C2/c", "share_of_atoms": 0.625, "formation_energy_eV_per_atom": -2.223, "structure_is_from": "the Materials Project"}, {"formula": "Tl2Mo4O13", "space_group": "Pbca", "share_of_atoms": 0.198, "formation_energy_eV_per_atom": -1.958, "structure_is_from": "the Materials Project"}, {"formula": "Tl2O3", "space_group": "Ia-3", "share_of_atoms": 0.156, "formation_energy_eV_per_atom": -0.783, "structure_is_from": "the Materials Project"}, {"formula": "O2", "space_group": "C2/m", "share_of_atoms": 0.021, "formation_energy_eV_per_atom": -0.028, "structure_is_from": "the Materials Project"}], "energy_above_that_mixture_meV_per_atom": 6}, "structure": {"cell": {"a": 5.96, "c": 8.17}, "sites": [["Cs", "1a", 0, 0, 0], ["Tl", "1b", 0, 0, 0.5], ["Mo", "2d", "1/3", "2/3", 0.2669], ["O", "2d", "1/3", "2/3", 0.0564], ["O", "6i", 0.1693, 0.8307, 0.3335]], "relaxed_in": "r²SCAN", "before_relaxation": {"source": "a calculated one from the Open Quantum Materials Database", "space_group": "P-3m1", "cell": {"a": 5.934, "c": 7.935}, "sites": [["Cs", "1a", 0, 0, 0], ["Tl", "1b", 0, 0, 0.5], ["Mo", "2d", "1/3", "2/3", 0.2534], ["O", "2d", "1/3", "2/3", 0.0332], ["O", "6i", 0.1677, 0.8323, 0.3241]]}}, "notes_on_the_results": {"notes": ["Through its 6 O, Tl shares corners with 6 Mo. Through its 4 O, Mo shares corners with 3 Tl. That count leaves out Cs.", "The crystal lies 10 meV per atom above another structure of this formula, one built by analogy with a form of CsYMo₂O₈, in space group Pccm. That structure has a formation energy of −1.904 eV per atom and 16.2 Å³ per atom, and is listed with 24 atoms in its primitive cell. On its own mesh of k-points, that structure's gap is 2.2 eV in r²SCAN.", "No moments survive from a start with parallel spins.", "The band gap is direct, at M."]}, "run_times": {"relaxation_and_ground_state": ["The learned potential PET-MAD, first guess at the structure, which DFT may not use (12 atoms): 12 s on 4 vCPUs (AMD EPYC).", "Our DFT code, r²SCAN single point, 3 runs (12 atoms): from 5 s (36 k-points) to 16 s (240 k-points) on 4 vCPUs (Intel Xeon), summing to 29 s.", "Our DFT code, r²SCAN relaxation (12 atoms, 36 k-points, 6 steps): 14 s on 4 vCPUs (Intel Xeon).", "Our DFT code, r²SCAN single point with band energies, 2 runs (12 atoms, 36 k-points): 11 s (bands at 27 k-points) and 14 s (bands at 46 k-points) on 4 vCPUs (Intel Xeon).", "Our DFT code, r²SCAN+SOC single point with band energies (12 atoms, 36 k-points, bands at 9 k-points): 8 s on 16 vCPUs (Intel Xeon).", "Together these used 7.5 vCPU-minutes."]}}